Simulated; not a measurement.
{"formula": "HfZrIr2As2", "space_group": "Pm", "property": "Bader charges", "method": {"name": "r²SCAN, with Bader's analysis of the density", "program": "our DFT code", "known_error": "In our tests on over 100 crystals, our DFT code's and VASP's mean charges of an element differed by 0.01 e in the median, and by about 0.3 e at most, in perchlorates, where our DFT code's match a calculation with all the electrons."}, "notes": ["Sites are numbered by element in the order of the structure's list, and are given only where an element's atoms differ by 0.05 e or more.", "A Bader charge is not an oxidation state: in a salt it's usually smaller, and in an alloy it also counts how the atoms share the space.", "Our own script averages the atoms' charges, and gives any maximum of the density on a bond between two like atoms of a non-metal or metalloid to those atoms.", "The values leave out spin–orbit coupling.", "The remaining notes are on the crystal's structure and ground state.", "The ground state's band edges weren't searched for again with spin–orbit coupling, so its gap with that may be too wide. The ground state's two gaps alone don't show whether spin–orbit coupling has inverted the bands.", "With spin–orbit coupling a gap in r²SCAN is usually too narrow, unless the bands are inverted, so it needn't be nearer the real one than the gap without."], "caution": "The crystal's structure or ground state is in some doubt; see the notes after the results.", "values": {"mean_charges_e": {"Hf": 1.8, "Zr": 1.74, "Ir": -1.34, "As": -0.43}, "charges_of_unlike_sites_e": {"Ir1": -1.32, "Ir2": -1.38, "Ir3": -1.32, "Ir4": -1.35, "Ir5": -1.36, "Ir6": -1.34, "Ir7": -1.32, "Ir8": -1.34, "As1": -0.43, "As2": -0.43, "As3": -0.43, "As4": -0.46, "As5": -0.43, "As6": -0.41, "As7": -0.41, "As8": -0.4}, "mean_basin_volumes_Å3": {"Hf": 13.7, "Zr": 13.8, "Ir": 22.8, "As": 20.5}}, "structure": {"cell": {"a": 8.641, "b": 4.32, "c": 12.962, "beta": 109.48}, "sites": [["Hf", "1a", 0, 0, 0], ["Hf", "1a", 0.2497, 0, 0.4994], ["Hf", "1a", 0.4996, 0, 0.0001], ["Hf", "1b", 0.3743, 0.5, 0.2494], ["Zr", "1a", 0.7493, 0, 0.4994], ["Zr", "1b", 0.125, 0.5, 0.75], ["Zr", "1b", 0.6246, 0.5, 0.75], ["Zr", "1b", 0.8746, 0.5, 0.2494], ["Ir", "1a", 0.0632, 0, 0.6242], ["Ir", "1a", 0.3121, 0, 0.1248], ["Ir", "1a", 0.5607, 0, 0.6243], ["Ir", "1a", 0.8117, 0, 0.1237], ["Ir", "1b", 0.1885, 0.5, 0.3749], ["Ir", "1b", 0.4377, 0.5, 0.876], ["Ir", "1b", 0.6854, 0.5, 0.3738], ["Ir", "1b", 0.9379, 0.5, 0.876], ["As", "1a", 0.1254, 0, 0.2496], ["As", "1a", 0.3747, 0, 0.7499], ["As", "1a", 0.6236, 0, 0.2492], ["As", "1a", 0.875, 0, 0.7503], ["As", "1b", 0.0004, 0.5, 0.4996], ["As", "1b", 0.2499, 0.5, 0.0003], ["As", "1b", 0.4987, 0.5, 0.4992], ["As", "1b", 0.7498, 0.5, 0.9998]], "relaxed_in": "r²SCAN", "starting_structure": "a calculated one from the Open Quantum Materials Database"}, "ground_state": {"method": "r²SCAN", "program": "our DFT code", "energy_above_hull_meV_per_atom": 0, "magnetic_order": "none"}, "notes_on_the_results": {"notes": ["The remaining notes are on the crystal's structure and ground state.", "In r²SCAN, a gap as narrow as this crystal's is often half the real one, or less."]}, "run_times": {"this_property": ["Our DFT code, r²SCAN single point with Bader charges (24 atoms, 100 k-points): 64 s on 16 vCPUs (AMD EPYC)."]}}